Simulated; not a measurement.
{"formula": "Sr3Mn2O5Cl2", "space_group": "I4/mmm", "property": "orbital make-up of the electronic states", "method": {"name": "r²SCAN+U (U = 1.7 eV on Mn), with Löwdin's projections of the states", "program": "our DFT code", "known_error": "In our tests on eleven compounds of Cr to Ni, VASP's U, which acts on other orbitals than our DFT code's, gave the d states 1 to 9 points more of the valence edge, in one made the lowest empty state another band's, and moved the d states' centre up by up to 0.4 eV and the anion's p down by up to 0.6 in the five where those were compared, while another choice of orbitals often changes a share by 10 to 60% of itself."}, "notes": ["Our DFT code projects the states on free atoms' orbitals, made orthogonal by Löwdin's method, and our own script averages over energy, so counts and shares are approximate.", "A shell's centre is the mean energy of the middle 80% of its filled states, over all its element's atoms, and its marks are the means around their 10% and 90% points. Its count includes its share of the bonds, so a formally empty shell has one too.", "What a shell has below the lowest energy that is counted, as in the 2s bands of N, O and F, is left out, so its count can be short.", "Energies are from the Fermi level, and states are counted down to −12 eV. A shell may have gaps between its marks, so its centre is a mean and needn't be a level. Weight in a distant band can pull a mark far out, and the centre too.", "The U lowers the filled states of the shell that it acts on and raises the empty ones, so these figures depend on its size.", "Densities of states are of both spins, and are converged to about 5%, except beside narrow peaks and in dips. Those at the Fermi level are averaged over about 0.1 eV, so beside a steep edge they take in its tail.", "The rest of the states lies in shells that aren't named, such as most elements' outer s, or in no orbital, as between the atoms. Most metals' empty p shells aren't projected on, so their neighbours' counts and shares take in part of that weight.", "The empty d shell of Sr is projected on for the shares, and not for the counts.", "The d shell of Sr is wide enough to take in part of the neighbours' states, so its weight at the Fermi level can be too high.", "The remaining notes are on the crystal's structure and ground state.", "r²SCAN+U can choose the wrong magnetic order, or give one to a crystal that really has none."], "caution": "The crystal's structure or ground state is in some doubt; see the notes after the results.", "structure": {"cell": {"a": 3.955, "c": 23.821}, "sites": [["Sr", "2a", 0, 0, 0], ["Sr", "4e", 0, 0, 0.1553], ["Mn", "4e", 0, 0, 0.4195], ["O", "2b", 0, 0, 0.5], ["O", "8g", 0, 0.5, 0.0887], ["Cl", "4e", 0, 0, 0.2963]], "relaxed_in": "r²SCAN+U (U = 1.7 eV on Mn)", "starting_structure": "a guess, made by putting other elements into another crystal's structure, and relaxing or resizing it with learned potentials"}, "values": {"filled_shells": {"Mn 3d": {"electrons_per_atom": 5.0, "centre_eV": -4.39, "lower_mark_eV": -6.3, "upper_mark_eV": -1.7}, "O 2p": {"electrons_per_atom": 5.2, "centre_eV": -3.79, "lower_mark_eV": -6.0, "upper_mark_eV": -2.1}, "Cl 3p": {"electrons_per_atom": 5.7, "centre_eV": -4.68, "lower_mark_eV": -5.6, "upper_mark_eV": -3.7}}, "states_at_the_fermi_level_per_eV_per_atom": 0.18, "mean_states_per_eV_per_atom_in_ranges_from_the_fermi_level": {"−1.5 to 0 eV": 0.055, "−0.3 to 0 eV": 0.1, "0 to 0.3 eV": 0.19, "0 to 1.5 eV": 0.091}, "shares_at_the_fermi_level_percent": {"Mn 3d": 45, "O 2p": 44, "Cl 3p": 2, "Sr 4d": 2, "the rest": 7}, "states_at_the_fermi_level_per_eV_per_atom_of_its_element": {"Sr 4d": 0.014, "Mn 3d": 0.48, "O 2p": 0.19, "Cl 3p": 0.027}}, "ground_state": {"method": "r²SCAN+U", "program": "our DFT code", "energy_above_hull_meV_per_atom": 1, "magnetic_order": "ferromagnetic", "kind_of_order_is_decided_in_this_method": false}, "notes_on_the_results": {"notes": ["Within 1.5 eV of the Fermi level the density of states, per eV and atom and averaged over about 0.1 eV, is highest (0.23) at +0.10 eV. It stays above half of that from −0.13 to +0.28 eV. Within 1.5 eV of the Fermi level it is lowest (0.014) at −1.45 eV.", "The remaining notes are on the crystal's structure and ground state.", "The magnetic order is undecided, since the lowest states are too close to rank with confidence.", "The Mn ions lie on a symmetry axis and, by a rough count from the net moment, may have their d level partly filled, and no run started from a Jahn–Teller distortion that alternates from ion to ion. So r²SCAN+U could have missed a gap that needs such a distortion, or an order of the orbitals or charges.", "The electrons with a U may settle in several states, and this is the lowest that a search found in this cell.", "The crystal comes out as a metal with its U, which suits insulators: a U favours moments, and an order of charges or orbitals that would open a gap can be missed."]}, "run_times": {"this_property": ["Our DFT code, r²SCAN+U single point with density of states, 2 runs (12 atoms, 9×9×9 k-mesh, 17×17×17 k-mesh for the density of states, spin-polarised): 1.7 to 1.8 min each on 16 vCPUs (Intel Xeon).", "Of these, the runs added for the analysis of the shells (methods run: r²SCAN+U) used 27 vCPU-minutes.", "Of these, the runs added for the analysis of the Fermi level (methods run: r²SCAN+U) used 28 vCPU-minutes.", "A calculation may also rest on runs that weren't added for it."]}}